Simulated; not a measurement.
{"formula": "BaMgF4", "space_group": "Cmc2_1", "property": "the electronic and static permittivities, Born charges and optical vibrations at Γ", "method": {"name": "the dielectric response, starting from the crystal as relaxed in RPBE", "program": "our DFT code", "run_in": "RPBE", "as_run": ["Our DFT code calculated the response to a field and the vibrations at Γ by perturbation theory in RPBE, for the relaxed crystal."], "by_quantity": ["birefringence: RPBE, of the electrons alone, at long wavelengths; in size", "refractive index: RPBE, of the electrons alone, at long wavelengths"], "in_general": "Perturbation theory gives the electronic permittivity and, except in most magnets, the Born charges. Where it can't take the ground state's functional, another stands in. Harmonic vibrations give the ions' part. Against measurements, r²SCAN's electronic permittivity was typically 5% off (HSE06's 2%), at worst 31% high or 66% low, and the top frequency 3%. Across 120 crystals, r²SCAN's static permittivity was typically 4% off below 20, and 21% above. Our DFT code gives the electrons' response and force constants. A repeat uses VASP. Our own scripts take slopes where runs give only forces or Berry phases, impose symmetry and sum rules, find the modes, and apply Gonze and Lee's formulas."}, "notes": ["Our DFT code calculated the response to a field and the vibrations at Γ by perturbation theory in RPBE, for the relaxed crystal."], "structure": {"cell": {"a": 4.204, "b": 15.344, "c": 6.009}, "sites": [["Ba", "4a", 0, 0.1528, 0], ["Mg", "4a", 0, 0.4176, 0.0445], ["F", "4a", 0, 0.0804, 0.5625], ["F", "4a", 0, 0.305, 0.2302], ["F", "4a", 0, 0.3425, 0.7719], ["F", "4a", 0, 0.4718, 0.3645]], "relaxed_in": "RPBE", "starting_structure": "a measured one from the Crystallography Open Database"}, "values": {"electronic_permittivity": 2.2, "static_permittivity": 13.9, "refractive_index": 1.484, "birefringence": 0.037, "lowest_optical_vibration_at_Γ_in_cm⁻¹": 44, "highest_vibration_at_Γ_without_the_longitudinal_shift_in_cm⁻¹": 440, "highest_vibration_at_Γ_with_the_longitudinal_shift_in_cm⁻¹": 494}, "notes_on_the_results": {"notes": ["Electronic permittivity ε∞, with the ions held: 2.25 along a, 2.14 along b and 2.22 along c, with a mean of 2.20. Well below the gap and above the vibrations, the mean gives a refractive index of 1.484, and the birefringence is 0.037.", "Born charges in e, as means over directions: Ba +2.60 (principal values +2.25, +2.69 and +2.84), Mg +2.05, F1 −1.13 (principal values −1.34, −1.18 and −0.87), F2 −1.21 (principal values −1.39, −1.20 and −1.02), F3 −1.19 (principal values −1.33, −1.31 and −0.94), F4 −1.12. For a shift and a field along c they are +2.62, +2.11, −1.13, −1.18, −1.32 and −1.09.", "Static permittivity, with the ions free and the cell held: 10.0 along a, 21.7 along b and 9.80 along c, with a mean of 13.9. Of the 11.7 that the ions add to the mean, 4.98 comes from the vibration at 44 cm⁻¹ (kinetic energy 52% Ba and 43% F), 1.26 from that at 109 cm⁻¹ (51% F, 35% Ba and 14% Mg) and 1.15 from that at 135 cm⁻¹ (64% F and 28% Ba). The polar vibrations' mean frequency, weighted by what each adds and taken over inverse squares, is 63 cm⁻¹.", "Optical vibrations at Γ, without the longitudinal shift, run from 44 to 440 cm⁻¹, and number 33. The lowest one's kinetic energy is 52% Ba and 43% F, and the highest one's 69% F and 31% Mg. With the field that a long polar wave brings, the highest frequency in any direction is 494 cm⁻¹, and that vibration's kinetic energy is 52% Mg and 48% F."]}, "run_times": {"this_calculation": ["Our DFT code, RPBE DFPT Γ-point phonons, permittivity and Born charges with their ground state (12 atoms, 48 k-points): 40 s on 16 vCPUs (AMD EPYC)."]}}